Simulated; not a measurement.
{"formula": "Sr4AlMoO8", "space_group": "Cmmm", "property": "lattice thermal conductivity", "of": {"temperature_K": 300}, "method": {"name": "harmonic phonons by finite displacements in r²SCAN+U", "program": "Our DFT code for the forces and phonopy 4.13 for the interpolation, with our own scripts for the force constants and sums", "known_error": "In our tests of r²SCAN, 11 of 136 crystals with a measured structure had an imaginary mode, and in 7 crystals whose lowest mode was at 20i to 73i cm⁻¹, VASP's lay within 9 cm⁻¹ of it."}, "notes": ["Wavevectors q are in the reciprocal axes of the conventional cell.", "The remaining notes are on the crystal's structure and ground state.", "The gap in r²SCAN+U may be too narrow, but a U on Mo or W can also open a gap in a crystal that is really a metal.", "r²SCAN+U can choose the wrong magnetic order, or give one to a crystal that really has none.", "A U can give moments to a compound with one d electron that really has none, as it does the metal SrVO₃, and VO₂, whose ions really pair."], "structure": {"cell": {"a": 5.4, "b": 12.677, "c": 5.459}, "sites": [["Sr", "4i", 0, 0.3502, 0], ["Sr", "4j", 0, 0.1453, 0.5], ["Al", "2a", 0, 0, 0], ["Mo", "2c", 0.5, 0, 0.5], ["O", "4i", 0, 0.1545, 0], ["O", "4j", 0, 0.3396, 0.5], ["O", "8o", 0.25, 0, 0.2459]], "relaxed_in": "r²SCAN+U (U = 2.7 eV on Mo)", "starting_structure": "a guess, made by putting other elements into another crystal's structure, and relaxing or resizing it with learned potentials"}, "values": {"conductivity_W_per_m_K": null}, "ground_state": {"method": "r²SCAN+U", "program": "our DFT code", "energy_above_hull_meV_per_atom": 0, "magnetic_order": "antiferromagnetic"}, "notes_on_the_results": {"notes": ["No conductivity was calculated, since the Boltzmann equation needs every phonon to be real.", "There are imaginary modes at 6 of the 6 wavevectors that were calculated. The lowest calculated mode is 319i cm⁻¹ at q = (0, 0, 1/2). It has 92% of its kinetic energy on O, and moves the atoms mostly along a. O moves furthest. So the crystal, as calculated, would distort at 0 K."]}, "run_times": {"this_property": ["Our DFT code, r²SCAN+U single point, 65 runs (spin-polarised): from 27 s (28 atoms, 64 k-points) to 2.0 min (56 atoms, 32 k-points) on 16 vCPUs, summing to 78 min.", "Our DFT code, PBEsol+U single point, 2 runs (28 atoms, 45 k-points, spin-polarised): 25 to 26 s each on 4 vCPUs (AMD EPYC).", "Our DFT code, PBEsol+U single point (28 atoms, 135 k-points, spin-polarised): 17 s on 16 vCPUs (AMD EPYC).", "Our DFT code, PBEsol+U search for the lowest filling of the orbitals (28 atoms, 16 k-points, spin-polarised, light settings): 75 s on 4 vCPUs (AMD EPYC).", "Our DFT code, PBEsol+U relaxation (28 atoms, 45 k-points, spin-polarised, 6 steps): 14 s on 16 vCPUs (AMD EPYC).", "Our DFT code, PBEsol+U single point with band energies, 2 runs (28 atoms, 135 k-points, spin-polarised): 14 s (bands at 16 k-points) and 33 s (bands at 47 k-points) on 16 vCPUs.", "Our DFT code, PBEsol+U DFPT permittivity and Born charges with their ground state (28 atoms, 81 k-points, further k-points of its own for the field's response, spin-polarised): 99 s on 16 vCPUs (AMD EPYC).", "phonopy, phonon spectrum and thermal properties from given force constants (14 atoms): 4 s on 4 vCPUs (AMD EPYC).", "phonopy, phonon density of states from given force constants (14 atoms): 2 s on 4 vCPUs (AMD EPYC).", "Together these used 22 vCPU-hours."]}}